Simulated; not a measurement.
{"formula": "Ba4AgBi", "space_group": "C2/c", "property": "relaxed structure and formation energy", "method": {"name": "r²SCAN", "program": "dft", "known_error": "On alloys and other crystals with few anions or none in our tests, it missed measured formation enthalpies by 0.05 eV per atom and volumes by 1.5% on average. Its competing phases and elements may have used any of our builds. Put on one zero, their energies agreed within 0.13 meV per atom in nine of ten, but about one magnetic run in fifty ended in another state."}, "notes": ["The hull is built from a list of measured and predicted phases of these elements, in the same method. Most of those were relaxed by a learned potential and then loosely by DFT, which in a few left the potential's cell as it was.", "In our tests the cohesive energies of 22 transition metals missed by 0.4 eV per atom on average, and a compound carries its elements' errors in proportion.", "Without spin–orbit coupling, which lowers free atoms of Tl, Pb, Bi and Po, the cohesive energy is too high.", "The states at the Fermi level are averaged over about 0.1 eV.", "A label such as Ba1 counts that element's sites, in the structure's order.", "The formation energy is relative to bcc Ba, fcc Ag and rhombohedral Bi.", "Our list of phases has no other structure of this formula, so none was compared.", "r²SCAN can give a metal moments that are too large, or that the real one lacks, and can choose the wrong order."], "values": {"formation_energy_eV_per_atom": -0.517, "energy_above_hull_meV_per_atom": null, "cohesive_energy_eV_per_atom": 2.73, "band_gap_eV": 0.0, "states_at_fermi_level_per_eV_per_atom": 0.7, "unenhanced_sommerfeld_coefficient_mJ_per_K2_per_mol_of_atoms": 1.65, "density_g_per_cm3": 5.03, "volume_Å3_per_atom": 47.66, "magnetic_order": "ferromagnetic", "kind_of_order_is_decided_in_this_method": true, "net_moment_μB_per_formula_unit": 1.02, "formation_energy_with_spin_orbit_eV_per_atom": -0.511, "band_gap_with_spin_orbit_eV": 0.0, "states_at_fermi_level_with_spin_orbit_per_eV_per_atom": 0.69, "dimensions_of_bonding": 3, "is_polar": false, "nearest_neighbours_Å": {"Ba–Ag": 3.33, "Ba–Bi": 3.63}, "neighbours": {"Ba1": "2 Bi at 3.66 Å, 2 Ag at 3.78 and 3.80 Å and 9 Ba at 4.06 to 4.85 Å", "Ba2": "2 Ag at 3.33 and 3.47 Å, 2 Bi at 3.63 and 3.69 Å and 8 Ba at 4.06 to 4.75 Å", "Ag": "8 Ba at 3.33 to 3.80 Å", "Bi": "8 Ba (2 at 3.63, 4 at 3.66 and 2 at 3.69 Å)"}, "lowest_mixture_of_other_formulas": null, "energy_above_that_mixture_meV_per_atom": null}, "structure": {"cell": {"a": 11.151, "b": 15.885, "c": 8.214, "beta": 128.18}, "sites": [["Ba", "8f", 0.1268, 0.1878, 0.1101], ["Ba", "8f", 0.2052, 0.4499, 0.2682], ["Ag", "4e", 0, 0.9976, 0.25], ["Bi", "4e", 0, 0.6365, 0.25]], "relaxed_in": "r²SCAN", "before_relaxation": {"source": "a calculated one from the Alexandria database", "space_group": "C2/c", "cell": {"a": 11.086, "b": 15.763, "c": 7.97, "beta": 124.95}, "sites": [["Ba", "8f", 0.1231, 0.184, 0.0984], ["Ba", "8f", 0.2031, 0.4421, 0.2802], ["Ag", "4e", 0, 0.997, 0.25], ["Bi", "4e", 0, 0.6328, 0.25]]}}, "notes_on_the_results": {"notes": ["DFT reaches this structure both by itself and after a learned potential has taken the relaxation's first steps. No distortion of lower symmetry was looked for, except any that an order of spins or orbitals brings, so the crystal may be unstable against one.", "The values with spin–orbit coupling rest on a further run, with no atom moved and the spins started along c. All the others leave it out. The coupling's change in the states at the Fermi level is only rough, above all near a band's edge, since its tetrahedra aren't corrected for the bands' curvature."]}, "run_times": {"relaxation_and_ground_state": ["The learned potential PET-MAD, first guess at the structure, which DFT may not use (12 atoms): 14 s on 4 vCPUs (AMD EPYC).", "r²SCAN single point, 3 runs (12 atoms): from 14 s (60 k-points, light settings) to 22 s (16 k-points, spin-polarised) on 4 vCPUs (AMD EPYC), summing to 56 s.", "r²SCAN single point, 9 runs (spin-polarised, light settings): from 14 s (12 atoms, 60 k-points) to 5.7 min (24 atoms, 40 k-points) on 16 vCPUs (AMD EPYC), summing to 10 min.", "r²SCAN relaxation, 5 runs (12 atoms): from 19 s (175 k-points, 2 steps) to 70 s (75 k-points, spin-polarised, 7 steps) on 16 vCPUs (AMD EPYC), summing to 3.4 min.", "r²SCAN single point with band energies (12 atoms, 175 k-points, bands at 125 k-points, spin-polarised): 82 s on 16 vCPUs (AMD EPYC).", "r²SCAN single point with density of states (12 atoms, 36 k-points, 288-point k-mesh for the density of states, spin-polarised): 34 s on 16 vCPUs (AMD EPYC).", "r²SCAN+SOC single point with density of states (12 atoms, 36 k-points, 288-point k-mesh for the density of states): 2.6 min on 16 vCPUs (AMD EPYC).", "Together these used 4.9 vCPU-hours."]}}